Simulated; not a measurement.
{"material": "amorphous SiO₂/largely crystalline HfO₂ with an oxide layer of 50% Ga and 50% Yb", "family": "dipole layers between amorphous silica and largely crystalline hafnia", "design": {"dopant": "Ga", "codopant": "Yb", "share": 50}, "added_cations_1e14_per_cm2": {"Ga": 3.63, "Yb": 3.63}, "method": "Learned potentials made this structure. NEP89 quenched the two films, and PET-MAD relaxed them, and then, with every mass set to 25 u, melted the middle of the stack at 5000 K, held it at 3200 K for 4.5 ps, cooled it to 1400 K in 9 ps and then to 100 K, and relaxed it. r²SCAN in VASP at 420 eV (PAW, Γ point, dipole correction) then relaxed it for up to 12 steps, towards 0.12 eV/Å. Atoms tagged 0 stayed where the potentials put them, and those tagged 2 moved as one body. A threshold shift is the vacuum step of a blank, which is the same stack with a layer of HfO₂, less this stack's. The learned potential is poor for open 4f shells, so it melted Lu in place of Yb, and only the DFT relaxation tells the two apart. There Yb is trivalent, with its 4f electrons held in the core, so their levels are left out of the gap. Our DFT code has no PAW file of Eu, Gd or Yb with 4f in the core, so VASP calculated these cells. The undoped ones are our DFT code's.", "check_against_measurements": "This method missed its check: for six elements, differences between mean shifts were 0.32 V off, where 0.25 was allowed and predicting no change gives 0.44. That supports a large change's direction, and not its size. The other quantities are unchecked. No measured shift was compared for Ga. No measured shift was compared for Yb.", "limits": "There is no silicon channel, gate metal or fixed charge, and the layer was put at the interface by hand. The potentials have no explicit long-range electrostatics. PET-MAD's energies favour large dipoles more than r²SCAN's do, so it probably exaggerates differences between layers. The slab's free faces can set its gap. The melt's height is fixed by an assumed volume for each oxide, which the added thickness mostly repeats.", "note": "This is one small glass. Its step scatters from glass to glass by 0.6 to 1.2 V, depending on the layer, so only the mean of many is a prediction. A state's shares are of its weight inside VASP's PAW spheres, and another division would give other shares.", "zero_of_the_shifts": "The blank only adds HfO₂ to HfO₂, which should shift nothing, yet its vacuum step lies 0.26 ± 0.05 V from that of the stack with no layer, for an unknown cause. So the zero of these shifts is unsure by about that much, and those from the blank were mostly more negative than the measured ones.", "threshold_shift_of_all_cells_V": {"mean": 0.029, "standard_error": 0.077, "cells": 128, "mean_from_the_stack_with_no_layer": 0.294}, "r2SCAN": {"vacuum_step_hafnia_less_silica_eV": 0.126, "slab_gap_eV": 2.593, "highest_filled_state_shares": {"O": 0.89, "Si": 0.0, "Hf": 0.02, "Ga": 0.05, "Yb": 0.04}, "lowest_empty_state_shares": {"O": 0.61, "Si": 0.38, "Hf": 0.0, "Ga": 0.0, "Yb": 0.0}, "threshold_shift_V": -1.042, "largest_force_left_eV_per_angstrom": 0.238, "dopants": {"Ga": {"effective_coordination_number": 4.28, "oxygen_bond_angstrom": 1.894, "share_of_its_oxygens_on_Si": 0.43, "share_of_its_oxygens_on_Hf": 0.43}, "Yb": {"effective_coordination_number": 5.03, "oxygen_bond_angstrom": 2.18, "share_of_its_oxygens_on_Si": 0.32, "share_of_its_oxygens_on_Hf": 0.58}}, "Si_O_Si_bridges": 41, "oxygens_on_one_Si": 13, "O_O_bonds": 0}, "structure_from_the_learned_potentials": {"cell_angstrom": [10.5, 10.5, 30.0], "elements": "O O O O O O O O O O Si O O Si O Si O Si Si Si O O Si O Si Si O O O O O O O O O Si Si Si Si O O O O Si Si Si Si O O O O O O Si O Si Si Si O Si Si O O O Si O O O O O O O O O Hf O O Hf O O O O Hf Hf O Hf Hf O O O O O O O Hf Hf Hf O O O Hf O O O O Hf O O O O O Hf Hf O O O O Hf O O O Hf Hf O O Hf Hf O O O Hf O Hf O O Hf Hf O Hf O Hf O O O O O O O Ga Yb Yb O Ga O O O Yb O O Ga Yb O Ga O", "tags": "11111101011001100110110011000111111010000000110010101101010001010100000021221212222211112112111112211221111222121222221121212211222221111121221111111111111111111111", "positions_angstrom": [[9.893, 3.126, 13.573], [3.705, 2.401, 14.924], [9.251, 9.724, 11.136], [1.164, 0.463, 10.513], [9.482, 4.874, 11.632], [1.082, 7.811, 18.715], [4.453, 9.65, 7.246], [10.419, 0.224, 13.496], [8.537, 1.467, 6.797], [8.344, 7.203, 11.012], [4.524, 6.018, 13.049], [7.376, 3.233, 5.484], [0.946, 4.693, 7.486], [4.93, 3.183, 14.196], [6.103, 0.469, 11.223], [6.876, 3.673, 9.407], [5.668, 2.308, 7.009], [6.744, 1.499, 12.4], [1.092, 2.092, 10.748], [7.638, 4.477, 6.525], [7.346, 4.884, 10.331], [7.019, 2.11, 9.681], [7.037, 1.801, 6.269], [3.736, 7.984, 9.304], [8.628, 1.105, 16.553], [10.297, 10.242, 10.018], [4.227, 7.091, 6.898], [0.634, 2.072, 7.077], [2.06, 8.692, 7.379], [8.594, 8.675, 13.379], [4.364, 4.429, 13.26], [4.657, 6.274, 11.333], [7.669, 2.83, 12.078], [10.014, 2.415, 11.048], [0.528, 7.949, 15.061], [10.15, 5.696, 7.509], [9.274, 8.253, 11.889], [1.544, 3.213, 7.815], [5.978, 0.838, 9.656], [6.539, 0.26, 5.892], [0.088, 8.867, 9.211], [5.784, 6.479, 8.874], [7.687, 3.846, 8.023], [4.573, 2.698, 8.135], [2.668, 1.764, 15.974], [4.708, 6.889, 9.936], [0.469, 8.68, 7.629], [9.09, 5.178, 6.384], [5.89, 6.603, 13.624], [5.279, 3.87, 9.049], [1.191, 2.263, 15.343], [10.352, 9.984, 6.854], [1.851, 2.35, 12.151], [8.929, 10.252, 13.874], [9.738, 0.863, 8.984], [9.218, 3.329, 12.126], [5.798, 6.813, 7.267], [8.744, 5.724, 10.458], [4.536, 1.378, 9.091], [9.944, 0.983, 7.383], [3.575, 8.362, 7.716], [7.699, 0.588, 13.278], [6.461, 5.6, 6.438], [8.742, 10.356, 15.476], [6.073, 9.755, 7.108], [5.452, 2.053, 13.142], [9.519, 5.755, 9.003], [6.605, 8.215, 6.956], [3.15, 3.108, 7.474], [6.627, 10.364, 8.524], [1.504, 2.949, 9.403], [10.481, 7.232, 7.112], [4.626, 1.344, 22.699], [8.433, 2.072, 19.661], [1.124, 8.065, 24.088], [1.121, 9.319, 22.505], [9.87, 0.639, 17.512], [6.372, 5.48, 22.988], [8.922, 2.649, 16.025], [1.126, 6.593, 22.701], [6.372, 4.106, 24.458], [8.12, 9.321, 22.506], [9.873, 5.482, 22.988], [4.625, 2.813, 24.09], [4.477, 5.411, 18.821], [1.306, 4.044, 20.333], [6.882, 7.465, 15.054], [8.166, 6.926, 19.31], [8.123, 6.596, 22.698], [5.869, 9.048, 15.505], [2.885, 2.325, 17.461], [1.126, 4.068, 22.508], [6.258, 7.911, 20.538], [4.81, 8.04, 18.519], [2.942, 6.866, 18.627], [1.173, 9.033, 20.403], [2.711, 1.256, 19.151], [2.875, 1.666, 24.516], [2.873, 4.107, 24.467], [2.654, 0.134, 16.073], [7.875, 3.914, 20.232], [9.868, 1.667, 24.516], [2.875, 6.917, 24.516], [6.355, 5.247, 20.852], [10.058, 7.751, 20.613], [6.262, 6.524, 18.837], [2.793, 7.902, 16.914], [6.373, 9.357, 24.464], [8.124, 1.349, 22.69], [4.623, 6.596, 22.697], [2.904, 10.498, 20.878], [9.871, 0.231, 22.989], [4.595, 4.158, 20.412], [6.372, 6.914, 24.515], [9.873, 6.917, 24.514], [4.629, 9.32, 22.503], [4.62, 4.068, 22.507], [2.873, 0.231, 22.988], [1.403, 10.269, 18.78], [7.922, 9.898, 19.032], [1.122, 1.344, 22.705], [4.686, 9.202, 20.348], [4.625, 8.065, 24.088], [9.982, 10.384, 20.794], [2.874, 9.358, 24.457], [8.123, 2.815, 24.084], [6.68, 0.993, 19.137], [6.23, 0.027, 20.913], [8.123, 4.073, 22.502], [6.378, 1.664, 24.513], [8.122, 8.065, 24.089], [9.872, 4.108, 24.46], [6.376, 0.228, 22.988], [2.877, 5.261, 20.956], [6.015, 2.748, 20.039], [10.072, 6.434, 18.789], [8.195, 8.654, 20.481], [2.988, 7.971, 20.356], [1.123, 2.817, 24.092], [7.293, 4.622, 18.491], [2.874, 5.479, 22.993], [9.868, 9.358, 24.461], [1.445, 5.328, 18.804], [9.654, 7.655, 17.222], [9.782, 4.968, 17.098], [0.821, 2.255, 19.536], [7.148, 1.234, 17.192], [6.468, 6.527, 16.777], [9.946, 1.03, 19.314], [7.545, 4.508, 16.365], [1.252, 6.742, 13.584], [6.014, 3.719, 15.216], [10.444, 3.708, 15.699], [8.397, 6.078, 14.999], [0.201, 7.601, 12.03], [4.619, 0.202, 18.744], [0.834, 9.11, 16.862], [3.26, 6.87, 13.402], [9.814, 4.792, 20.465], [10.003, 6.501, 15.792], [4.328, 9.368, 16.791], [0.643, 5.194, 14.889], [0.753, 1.841, 13.538], [3.098, 2.825, 20.321]]}, "structure_after_r2SCAN": {"cell_angstrom": [10.5, 10.5, 30.0], "elements": "O O O O O O O O O O Si O O Si O Si O Si Si Si O O Si O Si Si O O O O O O O O O Si Si Si Si O O O O Si Si Si Si O O O O O O Si O Si Si Si O Si Si O O O Si O O O O O O O O O Hf O O Hf O O O O Hf Hf O Hf Hf O O O O O O O Hf Hf Hf O O O Hf O O O O Hf O O O O O Hf Hf O O O O Hf O O O Hf Hf O O Hf Hf O O O Hf O Hf O O Hf Hf O Hf O Hf O O O O O O O Ga Yb Yb O Ga O O O Yb O O Ga Yb O Ga O", "tags": "11111101011001100110110011000111111010000000110010101101010001010100000021221212222211112112111112211221111222121222221121212211222221111121221111111111111111111111", "positions_angstrom": [[9.954, 3.147, 13.564], [3.837, 2.472, 15.039], [9.232, 9.736, 11.125], [1.168, 0.459, 10.499], [9.5, 4.881, 11.622], [1.198, 7.859, 18.796], [4.453, 9.65, 7.246], [10.42, 0.259, 13.479], [8.537, 1.467, 6.797], [8.351, 7.216, 11.02], [4.595, 6.074, 13.079], [7.376, 3.233, 5.484], [0.946, 4.693, 7.486], [5.03, 3.246, 14.259], [6.093, 0.505, 11.229], [6.876, 3.673, 9.407], [5.668, 2.308, 7.009], [6.757, 1.52, 12.415], [1.107, 2.087, 10.753], [7.638, 4.477, 6.525], [7.355, 4.885, 10.324], [7.02, 2.108, 9.654], [7.037, 1.801, 6.269], [3.736, 7.984, 9.304], [8.706, 1.184, 16.589], [10.293, 10.242, 10.024], [4.227, 7.091, 6.898], [0.634, 2.072, 7.077], [2.06, 8.692, 7.379], [8.63, 8.706, 13.403], [4.423, 4.497, 13.358], [4.713, 6.259, 11.341], [7.704, 2.83, 12.069], [10.036, 2.428, 11.036], [0.64, 8.007, 15.091], [10.15, 5.696, 7.509], [9.268, 8.278, 11.907], [1.544, 3.213, 7.815], [5.978, 0.838, 9.656], [6.539, 0.26, 5.892], [0.088, 8.867, 9.211], [5.784, 6.479, 8.874], [7.687, 3.846, 8.023], [4.573, 2.698, 8.135], [2.751, 1.788, 16.011], [4.725, 6.904, 9.96], [0.469, 8.68, 7.629], [9.09, 5.178, 6.384], [5.956, 6.675, 13.647], [5.279, 3.87, 9.049], [1.292, 2.296, 15.336], [10.352, 9.984, 6.854], [1.89, 2.339, 12.141], [8.94, 10.286, 13.905], [9.738, 0.863, 8.984], [9.251, 3.336, 12.131], [5.798, 6.813, 7.267], [8.747, 5.736, 10.469], [4.536, 1.378, 9.091], [9.944, 0.983, 7.383], [3.575, 8.362, 7.716], [7.699, 0.583, 13.274], [6.461, 5.6, 6.438], [8.756, 10.447, 15.498], [6.073, 9.755, 7.108], [5.492, 2.119, 13.168], [9.519, 5.755, 9.003], [6.605, 8.215, 6.956], [3.15, 3.108, 7.474], [6.627, 10.364, 8.524], [1.504, 2.949, 9.403], [10.481, 7.232, 7.112], [4.725, 1.394, 22.745], [8.535, 2.144, 19.736], [1.222, 8.116, 24.134], [1.22, 9.37, 22.551], [9.963, 0.726, 17.524], [6.471, 5.531, 23.034], [9.009, 2.709, 16.023], [1.225, 6.644, 22.747], [6.471, 4.156, 24.504], [8.218, 9.372, 22.552], [9.972, 5.533, 23.034], [4.724, 2.864, 24.136], [4.589, 5.476, 18.9], [1.402, 4.106, 20.389], [6.927, 7.459, 15.141], [8.269, 7.071, 19.299], [8.222, 6.647, 22.744], [6.017, 9.084, 15.606], [2.891, 2.321, 17.515], [1.225, 4.118, 22.554], [6.372, 7.986, 20.602], [4.927, 8.098, 18.595], [3.053, 6.918, 18.72], [1.27, 9.087, 20.465], [2.779, 1.309, 19.234], [2.974, 1.716, 24.562], [2.972, 4.157, 24.513], [2.768, 0.156, 16.068], [7.985, 3.969, 20.318], [9.967, 1.718, 24.562], [2.974, 6.968, 24.562], [6.458, 5.317, 20.902], [10.151, 7.818, 20.66], [6.374, 6.584, 18.925], [2.914, 7.975, 17.012], [6.472, 9.408, 24.51], [8.222, 1.399, 22.736], [4.722, 6.646, 22.743], [3.002, 10.562, 20.928], [9.97, 0.282, 23.035], [4.693, 4.223, 20.478], [6.471, 6.965, 24.561], [9.972, 6.967, 24.56], [4.728, 9.371, 22.549], [4.719, 4.119, 22.553], [2.972, 0.282, 23.034], [1.474, 10.33, 18.84], [8.053, 10.018, 19.103], [1.221, 1.394, 22.751], [4.798, 9.263, 20.408], [4.724, 8.116, 24.134], [10.085, 10.437, 20.857], [2.972, 9.409, 24.503], [8.222, 2.866, 24.13], [6.777, 1.087, 19.21], [6.334, 0.095, 20.959], [8.222, 4.124, 22.548], [6.477, 1.715, 24.559], [8.221, 8.116, 24.135], [9.97, 4.159, 24.506], [6.474, 0.279, 23.034], [2.976, 5.324, 21.006], [6.122, 2.834, 20.089], [10.175, 6.509, 18.854], [8.294, 8.74, 20.531], [3.1, 8.051, 20.408], [1.222, 2.867, 24.138], [7.458, 4.711, 18.582], [2.973, 5.529, 23.039], [9.967, 9.409, 24.507], [1.538, 5.389, 18.869], [9.81, 7.693, 17.266], [9.898, 5.002, 17.115], [0.908, 2.298, 19.648], [7.245, 1.354, 17.272], [6.525, 6.52, 16.84], [10.03, 1.062, 19.346], [7.653, 4.557, 16.46], [1.306, 6.827, 13.574], [6.169, 3.776, 15.225], [10.547, 3.759, 15.714], [8.476, 6.14, 15.056], [0.21, 7.642, 12.005], [4.715, 0.269, 18.803], [0.994, 9.116, 16.924], [3.334, 6.957, 13.38], [9.911, 4.87, 20.528], [10.109, 6.543, 15.822], [4.469, 9.431, 16.883], [0.731, 5.239, 14.863], [0.803, 1.85, 13.558], [3.196, 2.913, 20.326]]}, "run_times": ["melt and quench of 2 cells with the learned potential PET-MAD, 64 runs (164 atoms): 2,583 to 5,877 s each on 4 vCPUs (AMD EPYC, Intel Xeon).", "r²SCAN relaxation in VASP, 128 runs (164 atoms): 961 to 6,635 s each on 16 vCPUs (AMD EPYC, Intel Xeon).", "HSE06 single point in VASP, 4 runs (164 atoms): 1,147 to 1,885 s each on 16 vCPUs (AMD EPYC, Intel Xeon)."]}